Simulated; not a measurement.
{"formula": "RhAsTe", "space_group": "P2_13", "property": "piezoelectric response", "method": {"name": "r²SCAN, from the Berry phases and stresses of strained cells, the Born charges and the vibrations at Γ, at 0 K", "program": "dft", "known_error": "In our tests of r²SCAN on three crystals like wurtzite, d₃₃ was 2 to 20% from the measured one, and a soft crystal's coefficients, or those whose electrons' and atoms' parts largely cancel, can be much further off."}, "notes": ["The coefficients are the independent ones of one domain, in Voigt's notation, with x along a and y in the plane of a and b. e is for a held strain, and d for a free crystal. Both change sign in the inverted crystal.", "The values leave out spin–orbit coupling."], "caution": "The crystal's structure or ground state is in some doubt; see the notes after the results.", "structure": {"cell": {"a": 6.204}, "sites": [["Rh", "4a", 0.2608, 0.2608, 0.2608], ["As", "4a", 0.8721, 0.8721, 0.8721], ["Te", "4a", 0.6281, 0.6281, 0.6281]], "relaxed_in": "r²SCAN", "starting_structure": "a calculated one from the Alexandria database"}, "values": {"largest_longitudinal_e_C_per_m2": 0.2, "largest_longitudinal_d_pC_per_N": 1.4, "largest_shear_d_pC_per_N": 2.4, "size_of_hydrostatic_d_pC_per_N": 0.0, "largest_longitudinal_g_mV_m_per_N": 5.8, "largest_thickness_coupling_k2_percent": 0.1, "largest_shear_thickness_coupling_k2_percent": 0.2, "largest_clamped_film_e31f_C_per_m2": 0.21, "largest_harvesting_figure_GPa": 0.18, "e_C_per_m2": {"e14": 0.17}, "d_pC_per_N": {"d14": 2.4}, "elastic_constants_GPa": {"C11": 275, "C12": 55.9, "C44": 70.4}}, "ground_state": {"method": "r²SCAN", "program": "dft", "energy_above_hull_meV_per_atom": 8, "magnetic_order": "none"}, "notes_on_the_results": {"notes": ["The longitudinal e is largest in size along [111], at +0.20 C/m². Of that, +0.16 comes from the electrons with the atoms held, and +0.04 from the atoms' shifts.", "A plate's most nearly longitudinal thickness vibration has a coupling k² of up to 0.1%, with the plate's normal along [111]. Along it, the static permittivity with the cell held is 26.8, and the stiffness against stretching is 223 GPa. A shear thickness vibration's k² is up to 0.2%, with the normal along (x, y, z) = (0.71, 0.00, 0.71). Its motion is along (x, y, z) = (0.00, 1.00, 0.00), with an e of 0.17 C/m² in size and a stiffness at zero field of 70.4 GPa. The static permittivity along that normal is 26.8.", "In a film that its substrate holds in the plane, the transverse coefficient e₃₁,f, which is the charge on its faces for a stretch in the plane, is up to 0.21 C/m² in size, with the film's normal along (x, y, z) = (0.39, 0.39, 0.83). With that normal, e₃₁,f is −0.21 C/m² for a stretch along (x, y, z) = (0.71, −0.71, 0.00), against −0.04 for one across that. Of the −0.21, −0.17 comes from the electrons with the atoms held, and −0.04 from the atoms' shifts. The harvesting figure e₃₁,f²/ε is up to 0.18 GPa, with the normal along (x, y, z) = (0.39, 0.39, 0.83), where the film's relative permittivity is 26.8.", "In size, the largest longitudinal d is 1.4 pC/N, along [111]. The largest voltage coefficient g of a plate with electrodes on its faces, which is d over the free crystal's permittivity, both along its normal, is 5.8 mV m/N, along [111]. The largest shear coefficient of any cut is 2.4 pC/N in size, with the field along [001], and the shear in the plane normal to the field. The crystal isn't polar, so an equal pressure on all sides gives no polarisation.", "The remaining notes are on the crystal's structure and ground state.", "The crystal lies 8 meV per atom above another structure of this formula, one built by analogy in space group Pbca.", "Without spin–orbit coupling, a narrow gap in r²SCAN of a compound of Sb, Te, Hg or Tl can be too wide as well as too narrow."]}, "run_times": {"this_property": ["r²SCAN DFPT Γ-point phonons, permittivity and Born charges with their ground state (12 atoms, 5×5×5 k-mesh, further k-points of its own for the field's response): 92 s on 16 vCPUs (Intel Xeon).", "r²SCAN single point with Berry-phase polarisation (12 atoms, 6×6×6 k-mesh): 28 s on 4 vCPUs (Intel Xeon).", "r²SCAN single point with Berry-phase polarisation, 2 runs (12 atoms, 6×6×6 k-mesh): 23 to 38 s each on 16 vCPUs (Intel Xeon).", "Together these used 43 vCPU-minutes."]}}